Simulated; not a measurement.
{"formula": "CuCo4GaS8", "space_group": "F-43m", "property": "electric field gradients and quadrupole couplings", "method": {"name": "r²SCAN", "program": "dft", "known_error": "In our tests on 74 crystals, 83 quadrupole couplings of various elements lay typically 10% from the measured ones, and within 25% four times in five, though small ones can be far off."}, "notes": ["The gradients are for atoms at rest. Vzz is the tensor's principal value of largest size. A coupling is the size of eQVzz/h, for the isotope's tabulated quadrupole moment Q (Stone, IAEA, INDC(NDS)-0833, 2021). A site's number counts its element's sites in the structure's order.", "The remaining notes are on the crystal's structure and ground state.", "r²SCAN puts Cu's and Ag's filled d levels too high, so such a compound's gap is typically 0.6 to 1.1 eV too narrow, and can close."], "structure": {"cell": {"a": 9.534}, "sites": [["Cu", "4a", 0, 0, 0], ["Co", "16e", 0.6277, 0.6277, 0.6277], ["Ga", "4c", 0.25, 0.25, 0.25], ["S", "16e", 0.3886, 0.3886, 0.3886], ["S", "16e", 0.8615, 0.8615, 0.8615]], "relaxed_in": "r²SCAN", "starting_structure": "a guess, made by putting other elements into another crystal's structure, and relaxing or resizing it with learned potentials"}, "values": {"sites": {"Cu": {"Vzz_1e21_V_per_m2": 0.0}, "Co": {"Vzz_1e21_V_per_m2": -2.84, "asymmetry": 0.0, "Vzz_axis": "along ⟨111⟩", "isotope": "59Co", "quadrupole_coupling_size_MHz": 28.9, "highest_NQR_line_MHz": 6.18}, "Ga": {"Vzz_1e21_V_per_m2": 0.0}, "S1": {"Vzz_1e21_V_per_m2": 6.08, "asymmetry": 0.0, "isotope": "33S", "quadrupole_coupling_size_MHz": 10.2, "highest_NQR_line_MHz": 5.11}, "S2": {"Vzz_1e21_V_per_m2": -0.041, "asymmetry": 0.0, "isotope": "33S", "quadrupole_coupling_size_MHz": 0.068, "highest_NQR_line_MHz": 0.034}}}, "ground_state": {"method": "r²SCAN", "program": "dft", "energy_above_hull_meV_per_atom": 0, "magnetic_order": "none"}, "notes_on_the_results": {"notes": ["Among the atoms of Co, Vzz lies along 4 different directions.", "By Löwdin's projections, Co's d orbitals hold 7.75 electrons, and dxy + dx²−y² − (dxz + dyz)/2 − dz² is −0.04, with z along the axis of Vzz. These counts move charge from anions to cations, so they compare only between sites with like neighbours, and to about 0.03 electron. A positive imbalance makes Vzz more positive, but uneven p orbitals, which aren't counted, often outweigh it."]}, "run_times": {"this_property": ["r²SCAN single point with electric field gradients (14 atoms, 6×6×6 k-mesh): 19 s on 4 vCPUs (AMD EPYC).", "r²SCAN single point (14 atoms, 6×6×6 k-mesh): 17 s on 4 vCPUs (AMD EPYC).", "Together these used 2.4 vCPU-minutes."]}}